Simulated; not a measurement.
{"formula": "LaAc2ThBi4", "space_group": "P2/m", "property": "plasma frequency and Fermi velocity", "method": {"name": "r²SCAN+rVV10", "program": "The DFT code and BoltzTraP2 26.3.1", "known_error": "In our tests on 28 metals, its plasma frequencies missed the measured ones by 13% in the median and were mostly too high, most of all in the magnets Fe and FeSn, at 1.7 and 2.6 times the measured."}, "notes": ["BoltzTraP2 interpolated the bands from 1464 irreducible k-points. The sums over the Fermi surface are at 300 K, without spin–orbit coupling. The plasma frequency is Drude's, unscreened. All electrons are taken to have one mean free path λ, which isn't calculated. Correlations that make electrons heavier are left out."], "values": {"plasma_frequency_eV": 2.98, "rms_fermi_velocity_1e5_m_per_s": 6.37, "resistivity_times_mean_free_path_1e-16_ohm_m2": 35.4, "lowest_plasma_frequency_eV": 2.93, "highest_plasma_frequency_eV": 3.01, "resistivity_times_mean_free_path_along_best_axis_1e-16_ohm_m2": 34.5, "resistivity_times_mean_free_path_along_worst_axis_1e-16_ohm_m2": 37.2}, "structure": {"cell": {"a": 8.185, "b": 4.725, "c": 8.209, "beta": 109.34}, "sites": [["La", "1a", 0, 0, 0], ["Ac", "1f", 0, 0.5, 0.5], ["Ac", "1g", 0.5, 0, 0.5], ["Th", "1e", 0.5, 0.5, 0], ["Bi", "2m", 0.2582, 0, 0.7649], ["Bi", "2n", 0.2496, 0.5, 0.2371]], "relaxed_in": "r²SCAN+rVV10", "starting_structure": "a calculated one from the Alexandria database"}, "ground_state": {"method": "r²SCAN+rVV10", "program": "dft", "energy_above_hull_meV_per_atom": 0, "magnetic_order": "none"}, "notes_on_the_results": {"notes": ["The plasma frequency is 2.93 eV at 12° from [10−1] and 3.01 across that direction, with a root mean square of 2.98. On their own k-mesh, these sums have 0.31 states per eV and atom at the Fermi level.", "The resistivity times λ is 34.5 × 10⁻¹⁶ Ω m² at 9° from [101], 34.7 along b and 37.2 at 9° from [10−1], with a harmonic mean of 35.4."]}, "run_times": {"this_property": ["r²SCAN+rVV10 single point with band energies, 7 runs (8 atoms, 144 k-points): from 33 s (bands at 78 k-points) to 4.2 min (bands at 1,464 k-points) on 16 vCPUs (Intel Xeon), summing to 9.2 min.", "BoltzTraP2, band interpolation and Boltzmann transport, 4 runs (8 atoms, 3 bands): from 3 s (78 irreducible k-points) to 8 s (1,464 irreducible k-points) on 4 vCPUs (AMD EPYC), summing to 18 s.", "Together these used 2.5 vCPU-hours."]}}